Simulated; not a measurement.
{"formula": "PbMn(SO4)2", "space_group": "P4_32_12", "property": "dielectric response", "method": {"name": "r²SCAN+U (U = 1.7 eV on Mn) finite displacements for the vibrations and the Born charges, by forces and Berry phases, and HSE06 perturbation theory for the electronic permittivity, at 0 K, in its magnetic order and averaged over that order's domains", "program": "dft", "known_error": "In our tests of this method on magnetic insulators in which HSE06 gave a value, most of them with a U, the electronic permittivity was typically 5% from the measured one (12 crystals, whose mean errors reached 10%), and the static one typically 7% (15, many measured at room temperature, whose mean errors reached 21%)."}, "notes": ["Perturbation theory here doesn't take r²SCAN with spin, so the electronic permittivity is HSE06's, on the same structure.", "The indices and the reflectance, at normal incidence, hold well below the gap and above the vibrations, and the polarisability is by Clausius and Mossotti's relation. A single permittivity is a mean over directions, and the single index and the reflectance follow from the mean electronic permittivity. The principal indices are listed lowest first, and the birefringence is their spread.", "Tensors have x along a and y in the plane of a and b, and a Born tensor is that of the atom at its site's listed position, with a row for each direction of the field. An element's sites are numbered in the structure's order.", "The listed frequencies are harmonic, at Γ and transverse, with each degenerate set given once. Stability away from Γ wasn't calculated.", "The static permittivity is for a cell that keeps its shape, so it leaves out any part from a piezoelectric strain.", "The values leave out spin–orbit coupling.", "The remaining notes are on the crystal's structure and ground state.", "In our tests on oxides of divalent Mn or Ni, the gap in r²SCAN with a U was mostly too narrow, by up to 1.8 eV.", "With spin–orbit coupling a gap in r²SCAN+U is usually too narrow, so it needn't be nearer the real one than the gap without.", "r²SCAN+U can choose the wrong magnetic order, or give one to a crystal that really has none."], "caution": "The crystal's structure or ground state is in some doubt; see the notes after the results.", "values": {"static_permittivity": 13.0, "electronic_permittivity": 2.99, "ionic_permittivity": 9.99, "refractive_index": 1.73, "principal_refractive_indices": [1.72, 1.733, 1.733], "birefringence": 0.013, "reflectance_below_the_gap": 0.071, "electronic_polarisability_Å3_per_formula_unit": 15.1, "static_permittivity_tensor": [[14.1, 0, 0], [0, 14.1, 0], [0, 0, 10.7]], "electronic_permittivity_tensor": [[3.0, 0, 0], [0, 3.0, 0], [0, 0, 2.96]], "born_charges_e": [{"site": "Pb", "mean": 3.4, "tensor": [[3.46, 0.55, 0.02], [0.55, 3.46, -0.02], [0.07, -0.07, 3.27]]}, {"site": "Mn", "mean": 2.69, "tensor": [[2.63, 0.16, -0.04], [0.16, 2.63, 0.04], [0.09, -0.09, 2.81]]}, {"site": "S", "mean": 3.73, "tensor": [[3.58, 0.02, 0.08], [-0.47, 4.04, -0.24], [-0.14, -0.2, 3.57]]}, {"site": "O1", "mean": -1.56, "tensor": [[-2.39, -0.47, 0.14], [-0.44, -1.4, 0.03], [0.05, 0.03, -0.88]]}, {"site": "O2", "mean": -1.78, "tensor": [[-2.42, -0.64, 0.06], [-0.45, -2.05, 0.03], [0.02, 0.06, -0.87]]}, {"site": "O3", "mean": -1.77, "tensor": [[-2.01, -0.14, 0.36], [-0.11, -0.85, 0.18], [0.15, 0.3, -2.45]]}, {"site": "O4", "mean": -1.66, "tensor": [[-1.69, 0.01, -0.49], [-0.02, -0.89, 0.02], [-0.32, 0.06, -2.41]]}], "infrared_active_frequencies_cm-1": [37, 40, 50, 52, 58, 69, 83, 92, 106, 111, 115, 116, 120, 121, 137, 146, 152, 162, 173, 189, 216, 217, 223, 226, 232, 250, 410, 424, 429, 473, 476, 501, 579, 584, 588, 592, 596, 604, 641, 644, 647, 990, 990, 998, 1056, 1061, 1077, 1096, 1107, 1115, 1131, 1139, 1187], "permittivity_that_each_adds": [0.04, 0.81, 0.14, 0.04, 1.08, 0.94, 1.18, 0.56, 0.06, 0.6, 0.02, 0.02, 0.11, 0.1, 0.01, 0.0, 1.83, 0.09, 0.22, 0.0, 0.16, 0.07, 0.46, 0.03, 0.68, 0.0, 0.0, 0.0, 0.0, 0.0, 0.0, 0.0, 0.05, 0.01, 0.03, 0.01, 0.0, 0.02, 0.03, 0.0, 0.07, 0.0, 0.01, 0.0, 0.02, 0.19, 0.01, 0.01, 0.14, 0.08, 0.01, 0.01, 0.04], "other_optical_frequencies_cm-1": [26, 39, 47, 58, 67, 67, 81, 92, 99, 101, 111, 118, 133, 137, 138, 141, 153, 182, 185, 187, 210, 216, 217, 226, 226, 250, 409, 410, 419, 480, 497, 501, 584, 587, 587, 594, 600, 606, 638, 642, 648, 991, 994, 1000, 1056, 1072, 1092, 1102, 1102, 1106, 1126, 1128, 1172], "highest_polar_longitudinal_frequency_cm-1": 1221}, "structure": {"cell": {"a": 6.774, "c": 13.818}, "sites": [["Pb", "4a", 0.2492, 0.2492, 0], ["Mn", "4a", 0.6659, 0.6659, 0], ["S", "8b", 0.1744, 0.7543, 0.0073], ["O", "8b", 0.0099, 0.3599, 0.4953], ["O", "8b", 0.1107, 0.1597, 0.2644], ["O", "8b", 0.115, 0.7905, 0.5767], ["O", "8b", 0.1212, 0.8295, 0.4049]], "relaxed_in": "r²SCAN+U (U = 1.7 eV on Mn)", "starting_structure": "a measured one from the Crystallography Open Database"}, "ground_state": {"method": "r²SCAN+U", "program": "dft", "energy_above_hull_meV_per_atom": 0, "magnetic_order": "antiferromagnetic"}, "notes_on_the_results": {"notes": ["Of the 9.99 that the ions add to the mean permittivity, 1.83 comes from the vibration at 152 cm⁻¹ (kinetic energy 58% O, 26% Mn and 10% S), 1.18 from that at 83 cm⁻¹ (49% Pb, 33% O and 10% S) and 1.08 from that at 58 cm⁻¹ (61% Pb and 24% O). The lowest vibration that adds 0.1 or more is at 40 cm⁻¹ (50% Pb and 36% O), and adds 0.81. The polar vibrations' mean frequency, weighted by what each adds and taken over inverse squares, is 81 cm⁻¹.", "The lowest optical vibration's kinetic energy is 85% Pb, and the highest one's 56% O and 44% S.", "For comparison, the crystal was relaxed again and calculated wholly in PBEsol, with a U of 3.9 eV on Mn. Its volume there is 0.3% smaller. Its gap on the k-mesh is then 4.49 eV. That gives a mean electronic permittivity of 3.30 and a static one of 14.3, with the lowest vibration at 26 cm⁻¹. That relaxation, and any run in PBEsol with phonons or Berry phases, count in this record's times, but not in its values.", "The remaining notes are on the crystal's structure and ground state.", "The ground state's band edges weren't searched for again with spin–orbit coupling, so its gap with that may be too wide."]}, "run_times": {"this_property": ["r²SCAN+U finite-difference Γ-point phonons with their ground state (96 atoms, 8 k-points, spin-polarised): 80 min on 16 vCPUs (Intel Xeon).", "r²SCAN+U single point with Berry-phase polarisation, 73 runs (96 atoms, 18 k-points, spin-polarised): 63 s to 3.9 min each on 16 vCPUs, summing to 2.9 h.", "HSE06 single point (96 atoms, 4 k-points, spin-polarised): 2.5 min on 16 vCPUs (Intel Xeon).", "HSE06 DFPT permittivity and Born charges with their ground state (96 atoms, 4 k-points, further k-points of its own for the field's response, spin-polarised): 36 min on 32 vCPUs (Intel Xeon).", "PBEsol+U single point, 2 runs (96 atoms, spin-polarised): 23 s (8 k-points) and 93 s (36 k-points) on 16 vCPUs (Intel Xeon).", "PBEsol+U relaxation (96 atoms, 8 k-points, spin-polarised, 5 steps): 51 s on 16 vCPUs (Intel Xeon).", "PBEsol+U single point with band energies, 3 runs (96 atoms, 36 k-points, spin-polarised): from 3.3 min (bands at 12 k-points) to 12 min (bands at 75 k-points) on 16 vCPUs (Intel Xeon), summing to 24 min.", "PBEsol+U DFPT Γ-point phonons, permittivity and Born charges with their ground state (96 atoms, 8 k-points, further k-points of its own for the field's response, spin-polarised): 21 min on 16 vCPUs (Intel Xeon).", "Together these used 101 vCPU-hours."]}}